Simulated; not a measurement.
{"layers_of": "W", "formula": "W", "series": "Only the coverage changes.", "face": "W(110)", "about": "Part of a network of reactions for the thermal atomic layer deposition of W on itself. The slab was cut from the crystal at rev-vdW-DF2's lattice (a = 3.172 Å), and is 6.7 Å thick, with its lowest 50% of atoms held. In rev-vdW-DF2's tests of this slab with Cl, CO and an adatom, a finer k-mesh than the energies' moved an energy of adsorption by up to 0.04 eV (2.1%), a wider cell (where the site was the same) by 0.010 eV (0.5%), and more held layers by 0.02 eV (0.8%), where the percentages are of those energies' mean size.", "method": "Plane-wave PAW DFT in our DFT code. rev-vdW-DF2 made the structures and vibrations, from starts that learned potentials proposed, and r²SCAN+rVV10, optB88-vdW and RPBE are single points on those structures. optB88-vdW is close kin to rev-vdW-DF2, so their agreement shows little. RPBE has no dispersion, so it binds large fragments too weakly, to the slab and to each other. A star marks what is adsorbed. Energies are electronic, with no zero-point energy unless they say so. PET-MAD ran with D3 dispersion. The slab is W64, with its lowest 32 atoms held, in a cell of 1.14 nm² by 22.5 Å, with a dipole correction. Its k-mesh is 3×3 for structures and 3×3 for energies, which are extrapolated from a Gaussian smearing of 0.2 eV. Each energy had a search for lower electronic states. rev-vdW-DF2's also tested for a magnet, and the other methods have spin only where it found one. Each layer is the lowest that was found with every copy whole and touching the slab, and with no atom of the slab over about 1.8 Å from its site. It has to repeat with the cell, so an order that doesn't fit is missed. Copies may not come within bonding distance, of about 1.25 single bonds, except by metal, Si or B atoms, or as bare P. Nothing here tests a layer against breaking up, or against a compound of the film.", "known_errors": ["Against 9 binding energies of H, O and small molecules on Ru, Rh and Ir, derived from measurements, the mean absolute error was 0.33 eV (29% of the mean size) in rev-vdW-DF2, 0.49 (43%) in r²SCAN+rVV10, 0.33 (29%) in optB88-vdW and 0.29 (25%) in RPBE. In rev-vdW-DF2, all of them were too strong. RPBE's error is mostly that of NH₃ and two alkanes, which it binds too weakly or not at all. In rev-vdW-DF2, 7 differences between them of over 0.2 eV (0.61 on average) were 25% off, and 100% had the right sign. So rev-vdW-DF2 missed our pass mark (0.2 eV and 25%, with differences under 50% off and 85% right in sign). Trends between faces are barely tested. No measured case had a halogen, a precursor or a large ligand, or was on Mo or a compound.", "Against the 7 densest layers seen in vacuum on Ru and Rh, the mean absolute error was 0.10 of a layer (17% of the mean size) in rev-vdW-DF2, 0.14 (23%) in r²SCAN+rVV10, 0.10 (17%) in optB88-vdW and 0.08 (14%) in RPBE. Ours end where one more molecule binds by under 30 kT, partly at assumed temperatures, and Cl's and Br's were 56% and 31% too dense in rev-vdW-DF2, though slow sticking may limit the measured ones. Against 2 measured falls of binding with coverage on Ru, the mean absolute error was 0.18 eV (41% of the mean size) in rev-vdW-DF2, 0.15 (34%) in r²SCAN+rVV10, 0.18 (40%) in optB88-vdW and 0.07 (16%) in RPBE. So rev-vdW-DF2 met our pass mark (20% in the layers, and 0.2 eV and 50% in the falls). No measured case was of a large ligand, or on Mo or a compound.", "For 42 random fragments and faces, a search twice as long from another seed differed by 0.010 eV a copy on average over 216 counts (4% of their mean change with coverage), and 0.24 at worst, where no atom of the slab had moved by over 0.8 Å. Where one had, it was 0.037 eV a copy on average over 69 counts (11% of their mean change with coverage), and 0.23 at worst.", "In 54 random cases with no spin in the narrower cells, VASP's r²SCAN+rVV10 gave the changes in a copy's mean energy with coverage within 0.011 eV of this program's on average (2.4% of their mean size), and 0.05 eV at worst."], "search": "At each count the learned potential PET-MAD began 48 to 80 relaxations, of ordered and random arrangements and of changes to the lowest. Another learned potential also ranked the lowest, with short anneals. DFT relaxed up to 4 of each count, and a lower one may exist.", "reaction": "W(solid) → W*", "how_to_read": "A further copy's energy is the mean for those added since the row before. Structures have z from the clean slab's highest atom. Only the last listed copy vibrates, with everything else still, and it needn't be a typical one.", "clean_face_in_rev-vdW-DF2": {"sides_Å": [[10.99, 0.0], [-3.66, 10.36]], "repeats_of_its_smallest_cell": 16, "work_function_eV": 5.02, "highest_atoms_Å": "W 0.00 0.00 -2.17; W -0.92 2.59 -2.17; W -1.83 5.18 -2.17; W -2.75 7.77 -2.17; W 2.75 0.00 -2.17; W 1.83 2.59 -2.17; W 0.92 5.18 -2.17; W 0.00 7.77 -2.17; W 5.49 0.00 -2.17; W 4.58 2.59 -2.17; W 3.66 5.18 -2.17; W 2.75 7.77 -2.17; W 8.24 0.00 -2.17; W 7.32 2.59 -2.17; W 6.41 5.18 -2.17; W 5.49 7.77 -2.17; W 0.92 1.30 0.00; W 0.00 3.88 0.00; W -0.92 6.47 0.00; W -1.83 9.06 0.00; W 3.66 1.30 0.00; W 2.75 3.88 0.00; W 1.83 6.47 0.00; W 0.92 9.06 0.00; W 6.41 1.29 0.00; W 5.49 3.89 0.00; W 4.58 6.47 0.00; W 3.66 9.06 0.00; W 9.16 1.29 0.00; W 8.24 3.88 0.00; W 7.32 6.47 0.00; W 6.41 9.06 0.00"}, "layers": [{"copies": 1, "per_nm²": 0.9, "each_further_copy_eV": {"rev-vdW-DF2": 1.3, "r²SCAN+rVV10": 1.36, "optB88-vdW": 1.22, "RPBE": 1.2, "range": "0.16 eV, 13% of their mean size (0.14 eV without RPBE)", "signs": "agree"}, "in_rev-vdW-DF2": {"copies_by_their_bonds": {"W to 4 W": 1}, "bonds_to_the_slab_Å": {"W–W": "2.46 to 2.79"}, "mean_bader_charge_e": -0.18, "work_function_eV": 4.57, "largest_move_of_a_slab_atom_Å": 0.12, "the_last_copy's_wavenumbers_cm-1": "47 120 187", "structure_Å": "W 0.00 7.77 1.83"}}, {"copies": 4, "per_nm²": 3.5, "each_further_copy_eV": {"rev-vdW-DF2": 0.78, "r²SCAN+rVV10": 0.86, "optB88-vdW": 0.74, "RPBE": 0.76, "range": "0.12 eV, 15% of their mean size (0.12 eV without RPBE)", "signs": "agree"}, "mean_of_all_copies_eV": {"rev-vdW-DF2": 0.91, "r²SCAN+rVV10": 0.99, "optB88-vdW": 0.86, "RPBE": 0.87}, "in_rev-vdW-DF2": {"copies_by_their_bonds": {"W to 4 W": 4}, "bonds_to_the_slab_Å": {"W–W": "2.55 to 3.16"}, "to_the_nearest_other_copy_Å": "2.57", "contacts_of_bonding_length_between_copies": {"W–W": 5}, "mean_bader_charge_e": -0.09, "work_function_eV": 4.25, "largest_move_of_a_slab_atom_Å": 0.08, "the_last_copy's_wavenumbers_cm-1": "112 122 151", "structure_Å": "W 4.70 2.50 2.10; W 5.55 0.08 2.06; W 8.12 0.09 2.10; W 7.27 2.51 2.06"}}, {"copies": 6, "per_nm²": 5.3, "each_further_copy_eV": {"rev-vdW-DF2": 0.61, "r²SCAN+rVV10": 0.7, "optB88-vdW": 0.58, "RPBE": 0.63, "range": "0.12 eV, 19% of their mean size (0.12 eV without RPBE)", "signs": "agree"}, "mean_of_all_copies_eV": {"rev-vdW-DF2": 0.81, "r²SCAN+rVV10": 0.89, "optB88-vdW": 0.77, "RPBE": 0.79}, "in_rev-vdW-DF2": {"copies_by_their_bonds": {"W to 4 W": 6}, "bonds_to_the_slab_Å": {"W–W": "2.55 to 3.16"}, "to_the_nearest_other_copy_Å": "2.55 to 2.57", "contacts_of_bonding_length_between_copies": {"W–W": 9}, "mean_bader_charge_e": -0.11, "work_function_eV": 4.28, "largest_move_of_a_slab_atom_Å": 0.1, "the_last_copy's_wavenumbers_cm-1": "105 114 160", "structure_Å": "W -2.90 7.84 2.10; W -2.66 0.01 2.11; W -0.09 -0.01 2.11; W -0.96 2.52 2.06; W -5.45 7.84 2.06; W -3.51 2.52 2.10"}}, {"copies": 8, "per_nm²": 7.0, "each_further_copy_eV": {"rev-vdW-DF2": -0.19, "r²SCAN+rVV10": -0.21, "optB88-vdW": -0.19, "RPBE": -0.2, "range": "0.02 eV, 10% of their mean size (0.02 eV without RPBE)", "signs": "agree"}, "mean_of_all_copies_eV": {"rev-vdW-DF2": 0.56, "r²SCAN+rVV10": 0.62, "optB88-vdW": 0.53, "RPBE": 0.54}, "in_rev-vdW-DF2": {"copies_by_their_bonds": {"W to 4 W": 8}, "bonds_to_the_slab_Å": {"W–W": "2.61 to 3.08"}, "to_the_nearest_other_copy_Å": "2.59", "contacts_of_bonding_length_between_copies": {"W–W": 16}, "mean_bader_charge_e": -0.11, "work_function_eV": 4.62, "largest_move_of_a_slab_atom_Å": 0.09, "the_last_copy's_wavenumbers_cm-1": "109 124 142", "structure_Å": "W -2.83 7.78 2.13; W -2.67 -0.01 2.13; W -1.91 5.19 2.13; W -0.08 0.01 2.13; W -1.00 2.60 2.13; W -5.42 7.76 2.13; W -3.58 2.58 2.13; W -4.50 5.17 2.13"}}, {"copies": 10, "per_nm²": 8.8, "each_further_copy_eV": {"rev-vdW-DF2": 0.31, "r²SCAN+rVV10": 0.35, "optB88-vdW": 0.28, "RPBE": 0.3, "range": "0.07 eV, 23% of their mean size (0.07 eV without RPBE)", "signs": "agree"}, "mean_of_all_copies_eV": {"rev-vdW-DF2": 0.51, "r²SCAN+rVV10": 0.56, "optB88-vdW": 0.48, "RPBE": 0.49}, "in_rev-vdW-DF2": {"copies_by_their_bonds": {"W to 4 W": 10}, "bonds_to_the_slab_Å": {"W–W": "2.52 to 3.12"}, "to_the_nearest_other_copy_Å": "2.59 to 2.75", "contacts_of_bonding_length_between_copies": {"W–W": 21}, "mean_bader_charge_e": -0.11, "work_function_eV": 4.64, "largest_move_of_a_slab_atom_Å": 0.15, "the_last_copy's_wavenumbers_cm-1": "85 99 150", "structure_Å": "W 1.83 2.59 2.18; W 4.58 10.44 2.14; W 4.59 2.48 2.17; W 0.79 5.14 2.07; W -3.68 10.47 2.17; W 1.80 10.37 2.17; W 7.33 2.51 2.14; W -0.89 2.58 2.17; W -0.91 10.36 2.18; W 0.12 7.81 2.07"}}, {"copies": 12, "per_nm²": 10.5, "each_further_copy_eV": {"rev-vdW-DF2": -0.51, "r²SCAN+rVV10": -0.59, "optB88-vdW": -0.48, "RPBE": -0.49, "range": "0.11 eV, 21% of their mean size (0.11 eV without RPBE)", "signs": "agree"}, "mean_of_all_copies_eV": {"rev-vdW-DF2": 0.34, "r²SCAN+rVV10": 0.37, "optB88-vdW": 0.32, "RPBE": 0.33}, "in_rev-vdW-DF2": {"copies_by_their_bonds": {"W to 4 W": 12}, "bonds_to_the_slab_Å": {"W–W": "2.59 to 3.13"}, "to_the_nearest_other_copy_Å": "2.59 to 2.75", "contacts_of_bonding_length_between_copies": {"W–W": 29}, "mean_bader_charge_e": -0.09, "work_function_eV": 4.75, "largest_move_of_a_slab_atom_Å": 0.15, "the_last_copy's_wavenumbers_cm-1": "108 121 143", "structure_Å": "W -1.05 10.34 2.17; W 0.95 5.15 2.21; W -0.03 7.72 2.20; W 2.77 7.64 2.17; W 5.51 7.75 2.18; W 6.38 5.31 2.17; W -1.80 5.23 2.20; W 1.81 2.60 2.18; W -2.79 7.80 2.21; W -3.64 10.35 2.18; W 3.65 5.20 2.18; W -0.78 2.61 2.17"}}, {"copies": 14, "per_nm²": 12.3, "each_further_copy_eV": {"rev-vdW-DF2": -0.52, "r²SCAN+rVV10": -0.59, "optB88-vdW": -0.49, "RPBE": -0.5, "range": "0.10 eV, 19% of their mean size (0.10 eV without RPBE)", "signs": "agree"}, "mean_of_all_copies_eV": {"rev-vdW-DF2": 0.22, "r²SCAN+rVV10": 0.23, "optB88-vdW": 0.2, "RPBE": 0.21}, "in_rev-vdW-DF2": {"copies_by_their_bonds": {"W to 4 W": 14}, "bonds_to_the_slab_Å": {"W–W": "2.56 to 3.15"}, "to_the_nearest_other_copy_Å": "2.60 to 2.74", "contacts_of_bonding_length_between_copies": {"W–W": 37}, "mean_bader_charge_e": -0.08, "work_function_eV": 4.85, "largest_move_of_a_slab_atom_Å": 0.11, "the_last_copy's_wavenumbers_cm-1": "116 127 132", "structure_Å": "W -0.91 10.33 2.23; W 0.06 7.76 2.22; W 7.32 10.39 2.23; W 1.76 2.56 2.20; W 7.29 2.54 2.18; W 9.23 5.17 2.21; W 5.54 7.88 2.17; W 2.79 7.82 2.18; W 0.84 5.18 2.21; W 1.84 10.33 2.22; W 4.53 2.48 2.17; W 8.31 7.80 2.20; W 8.23 0.03 2.22; W -0.97 2.59 2.22"}}, {"copies": 16, "per_nm²": 14.1, "each_further_copy_eV": {"rev-vdW-DF2": -1.43, "r²SCAN+rVV10": -1.53, "optB88-vdW": -1.37, "RPBE": -1.41, "range": "0.16 eV, 11% of their mean size (0.16 eV without RPBE)", "signs": "agree"}, "mean_of_all_copies_eV": {"rev-vdW-DF2": 0.01, "r²SCAN+rVV10": 0.01, "optB88-vdW": 0.01, "RPBE": 0.01}, "in_rev-vdW-DF2": {"copies_by_their_bonds": {"W to 4 W": 16}, "bonds_to_the_slab_Å": {"W–W": "2.69 to 3.12"}, "to_the_nearest_other_copy_Å": "2.75", "contacts_of_bonding_length_between_copies": {"W–W": 48}, "mean_bader_charge_e": -0.07, "work_function_eV": 4.99, "largest_move_of_a_slab_atom_Å": 0.08, "the_last_copy's_wavenumbers_cm-1": "119 124 130", "structure_Å": "W 0.00 7.77 2.25; W 3.66 5.18 2.25; W 1.83 2.59 2.25; W 10.07 2.59 2.25; W 2.75 7.77 2.25; W 8.24 7.77 2.25; W 4.58 2.59 2.25; W 10.99 0.00 2.25; W 5.50 7.77 2.25; W 6.41 5.18 2.25; W -0.91 10.36 2.25; W 1.83 10.36 2.25; W 7.33 2.59 2.25; W 4.58 10.36 2.25; W -1.83 5.18 2.25; W 0.92 5.18 2.25"}}, {"copies": 17, "per_nm²": 14.9, "each_further_copy_eV": {"rev-vdW-DF2": 5.07, "r²SCAN+rVV10": 5.7, "optB88-vdW": 4.77, "RPBE": 4.92, "range": "0.93 eV, 18% of their mean size (0.93 eV without RPBE)", "signs": "agree"}, "mean_of_all_copies_eV": {"rev-vdW-DF2": 0.31, "r²SCAN+rVV10": 0.35, "optB88-vdW": 0.29, "RPBE": 0.3}, "in_rev-vdW-DF2": {"copies_by_their_bonds": {"W to 4 W": 13, "W to 2 W": 2, "no bond to the slab": 2}, "bonds_to_the_slab_Å": {"W–W": "2.65 to 3.27"}, "to_the_nearest_other_copy_Å": "2.45 to 2.76", "contacts_of_bonding_length_between_copies": {"W–W": 51}, "mean_bader_charge_e": -0.06, "work_function_eV": 4.56, "largest_move_of_a_slab_atom_Å": 0.13, "the_last_copy_is_bonded": "no bond to the slab", "the_last_copy's_wavenumbers_cm-1": "60 125 138", "structure_Å": "W 9.04 5.42 2.25; W 1.83 2.59 2.26; W 6.82 7.83 2.40; W 1.95 10.12 2.25; W 0.87 5.18 2.29; W 2.04 7.38 3.56; W -0.94 2.67 2.26; W 4.68 10.35 2.23; W 4.60 2.51 2.26; W 6.31 5.19 2.23; W 4.17 7.71 2.40; W 7.33 2.59 2.26; W 3.56 5.13 2.28; W 0.00 7.77 2.20; W 11.09 0.05 2.28; W 2.79 0.01 2.29; W -2.04 8.16 3.56"}}, {"copies": 18, "per_nm²": 15.8, "each_further_copy_eV": {"rev-vdW-DF2": 5.25, "r²SCAN+rVV10": 5.56, "optB88-vdW": 5.33, "RPBE": 6.01, "range": "0.76 eV, 14% of their mean size (0.31 eV without RPBE)", "signs": "agree"}, "mean_of_all_copies_eV": {"rev-vdW-DF2": 0.58, "r²SCAN+rVV10": 0.64, "optB88-vdW": 0.57, "RPBE": 0.62}, "in_rev-vdW-DF2": {"copies_by_their_bonds": {"W to 4 W": 10, "W to 3 W": 6, "W to 1 W": 2}, "bonds_to_the_slab_Å": {"W–W": "2.63 to 3.43"}, "to_the_nearest_other_copy_Å": "2.43 to 2.71", "contacts_of_bonding_length_between_copies": {"W–W": 49}, "mean_bader_charge_e": -0.08, "work_function_eV": 4.93, "largest_move_of_a_slab_atom_Å": 0.4, "the_last_copy_is_bonded": "W to 1 W", "the_last_copy's_wavenumbers_cm-1": "97 134 136", "structure_Å": "W 8.51 6.73 2.45; W 1.91 1.64 2.35; W 6.44 7.98 2.35; W 2.25 9.22 2.41; W -0.58 5.17 2.42; W 1.84 6.48 3.53; W -0.89 2.59 2.26; W 4.59 10.34 2.26; W 4.62 2.60 2.26; W 6.45 5.11 2.26; W 3.97 7.49 2.56; W 1.63 4.13 2.58; W 7.37 2.54 2.25; W 3.95 5.01 2.34; W 0.02 7.77 2.30; W 10.82 0.12 2.22; W 3.80 0.11 2.45; W -1.97 9.16 3.27"}}], "denser_layers": "The search stopped once further copies bound over 3.5 eV more weakly than a lone one on PET-MAD. Beyond 16 in the cell further copies bind over 3.5 eV more weakly than a lone one in rev-vdW-DF2, so those rows are forced packings. A real layer may saturate well before that.", "unevenness": "In rev-vdW-DF2 these counts lie above patches of a thinner and a denser layer: 4 (3.59 eV a cell), 6 (4.79 eV a cell), 8 (4.40 eV a cell), 10 (4.99 eV a cell), 12 (3.95 eV a cell), 14 (2.89 eV a cell). Either the copies gather into islands, or the cell or the search missed a lower arrangement.", "lower_structures": ["In rev-vdW-DF2, with 17 in the cell, a start in which a copy rose out of contact with the slab ended 3.81 eV a cell lower, so that layer is at best metastable."], "whether_the_methods_agree_on_further_copies": {"margin_eV": 0.05, "on_each_member's_sign": {"agree": 10, "disagree": 0}, "on_each_pair's_order": {"agree": 43, "disagree": 1, "too_close_to_tell": 1}}, "run_times": ["a search for a fragment's layers with the learned potential PET-MAD (84 atoms): 784 s on 16 vCPUs (Intel Xeon).", "anneals by molecular dynamics, and relaxations with a learned potential, and not DFT, 10 runs (65 to 82 atoms): 58 to 175 s each on one shared H100.", "relaxations with a learned potential, and not DFT, 10 runs (65 to 82 atoms): 1 to 2 s each on one shared H100.", "rev-vdW-DF2 relaxation of a slab in our DFT code, 25 runs (64 to 82 atoms): 54 to 740 s each on 16 vCPUs (AMD EPYC, Intel Xeon).", "rev-vdW-DF2 single point on a slab in our DFT code, with a search for lower electronic states, 12 runs (64 to 82 atoms): 35 to 1,599 s each on 16 vCPUs (AMD EPYC, Intel Xeon).", "r²SCAN+rVV10 single point on a slab in our DFT code, with a search for lower electronic states, 11 runs (64 to 82 atoms): 137 to 444 s each on 16 vCPUs (AMD EPYC, Intel Xeon).", "optB88-vdW single point on a slab in our DFT code, with a search for lower electronic states, 11 runs (64 to 82 atoms): 42 to 274 s each on 16 vCPUs (AMD EPYC, Intel Xeon).", "RPBE single point on a slab in our DFT code, with a search for lower electronic states, 11 runs (64 to 82 atoms): 36 to 177 s each on 16 vCPUs (AMD EPYC, Intel Xeon).", "rev-vdW-DF2 force constants of an adsorbate by finite differences in our DFT code, 10 runs (65 to 82 atoms): 177 to 698 s each on 16 vCPUs (AMD EPYC, Intel Xeon)."]}